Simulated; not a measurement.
{"formula": "Sc3In2Al", "space_group": "P4/mmm", "property": "a calculation that gave no result", "of": {"calculation": "magnetocrystalline anisotropy", "settings": {"functional": "r2SCAN", "self-consistent": false}}, "method": {"name": "magnetocrystalline anisotropy, for the crystal as relaxed in r²SCAN", "program": "dft"}, "notes": ["The remaining notes are on the crystal's structure and ground state.", "r²SCAN can give a metal moments that are too large, or that the real one lacks, and can choose the wrong order."], "caution": "The crystal's structure or ground state is in some doubt; see the notes after the results.", "structure": {"cell": {"a": 3.152, "c": 12.867}, "sites": [["Sc", "1a", 0, 0, 0], ["Sc", "2g", 0, 0, 0.3447], ["In", "2h", 0.5, 0.5, 0.1712], ["Al", "1d", 0.5, 0.5, 0.5]], "relaxed_in": "r²SCAN", "starting_structure": "a calculated one from the Alexandria database"}, "ground_state": {"method": "r²SCAN", "program": "dft", "energy_above_hull_meV_per_atom": 7, "magnetic_order": "antiferromagnetic", "kind_of_order_is_decided_in_this_method": false}, "notes_on_the_results": {"notes": ["The anisotropy is not settled, since the spins' response to spin–orbit coupling could not be solved.", "The remaining notes are on the crystal's structure and ground state.", "The magnetic order is undecided, since the lowest states are too close to rank with confidence."]}, "run_times": {"this_calculation": ["r²SCAN single point with force-theorem magnetic anisotropy, stopped by an error (12 atoms, 162 k-points, spin-polarised): 38 s on 16 vCPUs (AMD EPYC)."]}}